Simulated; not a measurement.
{"formula": "Mn5Al8", "space_group": "R3m", "property": "surface energy and work function", "of": {"face": "(1 0 -1 1)", "terminations": ["Mn2Al, with MnAl2 at 0.17 Å beneath it as cut", "Al, with 2 Al at 0.51 Å beneath it as cut"]}, "method": {"name": "r²SCAN on a slab", "program": "dft", "known_error": "In our r²SCAN tests on four faces of Fe and Ni, work functions were 0.25 to 1.0 eV too low, and Fe's mean surface energy matched measurement; other magnets' are untested."}, "notes": ["The slab was started in the crystal's magnetic order, and no other was tried at the face.", "The surface stress is rough: in our test on one face of a metal, it went from 0.8 to 1.9 N/m with the mesh and the thickness.", "The moments are sizes, for each element's outermost atoms, however deep those lie. Each is within a sphere whose radius is about 0.4 of its atom's shortest bond, so a change in that bond at the face changes the value by that alone.", "The cut breaks 29.0 Al–Al (2.69 to 3.19 Å) and 22.2 Mn–Al (2.56 to 2.78 Å) bonds per nm², for the two new faces together.", "The slab's two sides differ, so its energy and stress are their means, and any pair of numbers is in the order of the terminations.", "The slab is bare and stoichiometric. A learned potential (PET-OMat) chose its cut and starting positions, from which r²SCAN relaxed it, with its middle held. A reconstruction may have been missed, and no other thickness was tried.", "The remaining notes are on the crystal's structure and ground state.", "A real form can lie above another if it is made at high pressure or temperature. DFT can also misrank two forms, as r²SCAN puts rutile above anatase, and hcp Co above bcc.", "r²SCAN can give a metal moments that are too large, or that the real one lacks, and can choose the wrong order.", "r²SCAN's large moments on Mn made several metals' volumes over 5% too large in our tests."], "caution": "The crystal's structure or ground state is in some doubt; see the notes after the results.", "values": {"mean_surface_energy_J_per_m2": 1.37, "work_function_eV": [4.29, 4.3], "mean_tensile_surface_stress_averaged_over_directions_N_per_m": 1.0, "outer_atoms_move_out_from_slab_middle_A": [{"Al": 0.06, "Mn": 0.01}, {"Al": -0.36}], "moment_within_spheres_of_topmost_atoms_μB": [{"Mn": 3.88}, {"Mn": 3.5}], "their_moment_within_spheres_in_the_crystal_μB": [{"Mn": 2.75}, {"Mn": 3.29}]}, "structure": {"cell": {"a": 12.851, "c": 7.891}, "sites": [["Mn", "3a", 0, 0, 0], ["Mn", "9b", 0.0784, 0.9216, 0.77], ["Mn", "9b", 0.1162, 0.8838, 0.1019], ["Mn", "9b", 0.2153, 0.7847, 0.6256], ["Al", "3a", 0, 0, 0.536], ["Al", "9b", 0.1175, 0.8825, 0.4488], ["Al", "9b", 0.2152, 0.7848, 0.2704], ["Al", "9b", 0.2613, 0.7387, 0.9252], ["Al", "18c", 0.0009, 0.3766, 0.5301]], "relaxed_in": "r²SCAN", "starting_structure": "a calculated one from the Materials Project", "slab": {"atoms": 52, "thickness_A": 12.8, "surface_cell": {"a": 7.84, "b": 7.93, "gamma": 109.7}}}, "ground_state": {"method": "r²SCAN", "program": "dft", "energy_above_hull_meV_per_atom": 107, "magnetic_order": "ferrimagnetic"}, "notes_on_the_results": {"notes": ["Another cut of this face gives 1.35 J/m², as the mean of its two sides.", "The remaining notes are on the crystal's structure and ground state.", "Another structure of this formula, one built by analogy with a form of Fe₅Al₈, in space group I-43m, lies 95 meV per atom below the crystal.", "A non-collinear magnetic order, of which none was calculated, is likely to be lower.", "In its magnetic order, a distortion strains the crystal by up to 0.8% and shifts atoms by up to 0.05 Å, which is averaged out in the structure that is given."]}, "run_times": {"this_property": ["The learned potential PET-OMat, first guess at the structure, which DFT may not use (26 atoms): 8 s on 4 vCPUs (Intel Xeon).", "The learned potential PET-OMat, screening and relaxations of candidate slabs, 4 runs: from 49 s (at most 96 atoms, 1 face) to 3.6 min (at most 183 atoms, 6 faces) on 16 vCPUs (AMD EPYC), summing to 8.1 min.", "r²SCAN relaxation in a fixed cell, 5 runs (spin-polarised, cell with vacuum): from 21 min (52 atoms, 25 k-points, 7 steps) to 60 min (78 atoms, 16 k-points, 6 steps) on 16 vCPUs (AMD EPYC), summing to 3.1 h.", "r²SCAN single point, 6 runs (spin-polarised): from 5.8 min (26 atoms, 539 k-points) to 15 min (52 atoms, 49 k-points, cell with vacuum) on 16 vCPUs (AMD EPYC), summing to 59 min.", "r²SCAN single point, 2 runs (78 atoms, 36 k-points, spin-polarised, cell with vacuum): 17 min each on 32 vCPUs (AMD EPYC).", "Together these used 86 vCPU-hours.", "These runs were for 5 cuts of its faces together."]}}